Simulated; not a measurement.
{"material": "amorphous SiO₂/largely crystalline HfO₂ with an oxide layer of 75% Li and 25% Ga", "family": "dipole layers between amorphous silica and largely crystalline hafnia", "design": {"dopant": "Li", "codopant": "Ga", "share": 25}, "added_cations_1e14_per_cm2": {"Ga": 1.81, "Li": 5.44}, "method": "Learned potentials made this structure. NEP89 quenched the two films, and PET-MAD relaxed them, and then, with every mass set to 25 u, melted the middle of the stack at 5000 K, held it at 3200 K for 4.5 ps, cooled it to 1400 K in 9 ps and then to 100 K, and relaxed it. r²SCAN at 500 eV (PAW, Γ point, dipole correction) then relaxed it for up to 12 steps, towards 0.12 eV/Å. Atoms tagged 0 stayed where the potentials put them, and those tagged 2 moved as one body. The undoped stacks' and crystalline oxides' values were calculated beforehand in the DFT code, with the same PAW files. A threshold shift is the vacuum step of a blank, which is the same stack with a layer of HfO₂, less this stack's.", "check_against_measurements": "This method missed its check: for six elements, differences between mean shifts were 0.32 V off, where 0.25 was allowed and predicting no change gives 0.44. That supports a large change's direction, and not its size. The other quantities are unchecked. No measured shift was compared for Ga. No measured shift was compared for Li.", "limits": "There is no silicon channel, gate metal or fixed charge, and the layer was put at the interface by hand. The potentials have no explicit long-range electrostatics. PET-MAD's energies favour large dipoles more than r²SCAN's do, so it probably exaggerates differences between layers. The slab's free faces can set its gap. The melt's height is fixed by an assumed volume for each oxide, which the added thickness mostly repeats.", "note": "This is one small glass. Its step scatters from glass to glass by 0.6 to 1.2 V, depending on the layer, so only the mean of many is a prediction. A state's shares are as the DFT code divides it among the atoms, and another division would give other shares.", "zero_of_the_shifts": "The blank only adds HfO₂ to HfO₂, which should shift nothing, yet its vacuum step lies 0.26 ± 0.05 V from that of the stack with no layer, for an unknown cause. So the zero of these shifts is unsure by about that much, and those from the blank were mostly more negative than the measured ones.", "threshold_shift_of_all_cells_V": {"mean": -0.715, "standard_error": 0.075, "cells": 126, "mean_from_the_stack_with_no_layer": -0.449}, "r2SCAN": {"vacuum_step_hafnia_less_silica_eV": -1.186, "slab_gap_eV": 3.831, "highest_filled_state_shares": {"O": 0.93, "Si": 0.04, "Hf": 0.01, "Li": 0.02, "Ga": 0.0}, "lowest_empty_state_shares": {"O": 0.51, "Si": 0.0, "Hf": 0.43, "Li": 0.01, "Ga": 0.04}, "threshold_shift_V": -0.591, "largest_force_left_eV_per_angstrom": 0.088, "dopants": {"Ga": {"effective_coordination_number": 4.0, "oxygen_bond_angstrom": 1.865, "share_of_its_oxygens_on_Si": 0.38, "share_of_its_oxygens_on_Hf": 0.62}, "Li": {"effective_coordination_number": 2.91, "oxygen_bond_angstrom": 1.972, "share_of_its_oxygens_on_Si": 0.79, "share_of_its_oxygens_on_Hf": 0.53}}, "Si_O_Si_bridges": 38, "oxygens_on_one_Si": 20, "O_O_bonds": 0}, "structure_from_the_learned_potentials": {"cell_angstrom": [10.5, 10.5, 28.0], "elements": "O O Si O Si Si Si O O O O Si O O O O O O O Si O Si O Si O Si Si O O Si O Si O O O O O Si O O Si O Si Si O O Si O O O O Si Si O O O Si O Si O O O O O O O O Si O Si Si O O O O O Hf O O Hf Hf Hf O O Hf O O O O O Hf O O Hf Hf Hf Hf O O O O O Hf O Hf O O O Hf O O O O O O O Hf Hf Hf Hf Hf O Hf Hf O O O O O O Hf O O Hf O O O Hf O O Hf O O O O Li Li Li O O Ga O Li Ga O O Li Li", "tags": "10101110010010010110101010010010010000111011101000000100111001110110001011212111111121122221121212111121122121122222111111212111111121111221111111111111111111", "positions_angstrom": [[3.593, 1.265, 9.842], [4.858, 1.587, 7.509], [5.005, 6.925, 9.385], [4.294, 5.002, 6.587], [3.835, 9.429, 13.447], [4.039, 2.027, 11.208], [3.554, 5.032, 11.48], [9.667, 4.363, 5.992], [8.791, 8.791, 8.135], [1.101, 1.057, 14.14], [9.619, 6.216, 7.655], [8.195, 3.984, 6.612], [3.846, 3.597, 10.868], [8.882, 0.385, 5.04], [7.023, 5.058, 6.256], [10.222, 7.947, 12.553], [2.601, 3.229, 5.776], [5.577, 1.771, 11.48], [0.631, 2.484, 10.066], [2.325, 1.642, 5.877], [1.289, 3.553, 13.259], [7.65, 1.052, 5.886], [3.916, 5.161, 13.061], [9.894, 7.629, 8.391], [7.539, 9.314, 11.808], [5.708, 5.776, 6.844], [1.197, 8.036, 6.116], [8.96, 6.038, 14.332], [0.794, 8.129, 7.713], [0.125, 5.529, 6.561], [5.946, 8.015, 10.093], [8.999, 10.402, 8.141], [2.305, 1.253, 7.48], [2.925, 9.741, 16.802], [0.942, 1.291, 5.134], [7.701, 0.554, 7.438], [5.988, 5.991, 8.432], [3.509, 1.893, 8.386], [8.595, 2.56, 10.863], [8.107, 6.869, 11.003], [2.157, 2.168, 13.674], [0.524, 9.231, 5.263], [6.889, 7.881, 11.416], [6.798, 10.01, 13.102], [8.143, 3.471, 13.848], [8.339, 3.732, 8.209], [8.008, 4.805, 14.761], [3.242, 3.494, 8.396], [4.696, 9.592, 6.952], [5.389, 7.23, 6.182], [7.774, 2.646, 5.833], [4.857, 0.524, 6.251], [4.173, 8.086, 6.86], [10.04, 5.393, 11.81], [3.883, 7.493, 8.354], [3.593, 0.827, 5.268], [0.919, 4.982, 12.549], [6.15, 7.248, 12.69], [9.688, 6.95, 11.391], [1.544, 5.079, 7.221], [6.196, 0.616, 5.353], [1.949, 5.219, 11.3], [2.961, 1.697, 12.354], [10.297, 7.391, 9.943], [0.556, 6.672, 5.495], [9.147, 0.604, 9.536], [10.181, 5.881, 18.26], [10.387, 0.167, 5.62], [2.803, 8.039, 5.999], [2.924, 4.26, 6.991], [9.945, 1.625, 10.589], [10.269, 0.291, 7.231], [4.977, 2.818, 19.722], [8.475, 0.94, 20.159], [6.057, 4.533, 21.136], [10.244, 0.6, 11.801], [1.782, 6.279, 22.113], [7.612, 6.254, 18.536], [3.221, 7.741, 18.288], [1.664, 6.374, 18.25], [2.488, 4.858, 15.184], [3.889, 0.95, 16.189], [3.157, 2.737, 14.869], [8.428, 8.043, 20.194], [9.467, 1.03, 21.89], [7.571, 2.687, 18.526], [3.25, 1.559, 18.052], [6.055, 1.032, 21.143], [8.253, 2.78, 22.237], [3.112, 8.031, 22.074], [6.945, 6.285, 20.518], [0.332, 9.186, 14.742], [10.123, 2.998, 18.345], [1.782, 9.776, 22.116], [4.058, 8.027, 20.217], [6.945, 2.782, 20.518], [1.652, 2.819, 18.223], [8.251, 6.275, 22.233], [0.616, 0.697, 17.996], [1.232, 5.937, 13.834], [1.403, 6.678, 16.214], [0.587, 8.27, 18.495], [9.469, 4.531, 21.878], [8.935, 7.999, 16.336], [7.211, 2.708, 12.201], [3.108, 1.028, 22.064], [0.03, 2.773, 21.174], [7.283, 1.015, 13.385], [6.945, 9.782, 20.521], [8.397, 4.494, 20.209], [4.987, 6.267, 19.72], [8.25, 9.776, 22.243], [0.03, 6.278, 21.177], [0.029, 9.776, 21.186], [6.054, 8.032, 21.145], [0.742, 4.526, 22.95], [4.021, 4.549, 20.243], [4.042, 1.063, 20.19], [7.179, 9.709, 16.392], [8.669, 4.456, 18.149], [10.382, 7.294, 14.948], [6.483, 5.382, 14.711], [9.467, 8.031, 21.886], [9.114, 7.707, 18.275], [3.11, 4.532, 22.062], [2.474, 6.427, 20.274], [3.854, 8.11, 14.378], [2.536, 9.849, 20.09], [3.675, 0.199, 14.422], [8.706, 0.726, 16.3], [0.727, 9.84, 12.913], [5.037, 9.802, 19.613], [0.742, 1.031, 22.96], [9.076, 1.208, 18.196], [5.767, 0.6, 16.446], [2.655, 4.593, 18.633], [1.488, 3.822, 16.505], [1.781, 2.778, 22.111], [0.741, 8.025, 22.958], [7.915, 9.694, 18.371], [3.968, 7.815, 16.342], [3.858, 5.814, 16.132], [8.368, 4.314, 16.244], [2.457, 2.651, 20.234], [5.854, 8.187, 16.558], [1.616, 3.874, 9.724], [8.22, 1.84, 14.846], [7.745, 4.909, 9.566], [7.241, 9.209, 14.439], [4.253, 6.13, 10.547], [5.756, 5.52, 13.06], [5.236, 9.754, 12.7], [0.171, 0.291, 15.71], [1.76, 9.72, 18.311], [2.565, 9.356, 12.439], [6.451, 4.468, 11.766], [7.868, 2.168, 8.996], [6.72, 7.38, 14.713]]}, "structure_after_r2SCAN": {"cell_angstrom": [10.5, 10.5, 28.0], "elements": "O O Si O Si Si Si O O O O Si O O O O O O O Si O Si O Si O Si Si O O Si O Si O O O O O Si O O Si O Si Si O O Si O O O O Si Si O O O Si O Si O O O O O O O O Si O Si Si O O O O O Hf O O Hf Hf Hf O O Hf O O O O O Hf O O Hf Hf Hf Hf O O O O O Hf O Hf O O O Hf O O O O O O O Hf Hf Hf Hf Hf O Hf Hf O O O O O O Hf O O Hf O O O Hf O O Hf O O O O Li Li Li O O Ga O Li Ga O O Li Li", "tags": "10101110010010010110101010010010010000111011101000000100111001110110001011212111111121122221121212111121122121122222111111212111111121111221111111111111111111", "positions_angstrom": [[3.588, 1.377, 9.903], [4.858, 1.587, 7.509], [5.013, 6.947, 9.383], [4.294, 5.002, 6.587], [3.68, 9.574, 13.716], [3.863, 2.192, 11.302], [3.46, 5.196, 11.564], [9.667, 4.363, 5.992], [8.791, 8.791, 8.135], [0.866, 1.268, 14.208], [9.619, 6.216, 7.655], [8.195, 3.984, 6.612], [3.427, 3.718, 10.924], [8.882, 0.385, 5.04], [7.023, 5.058, 6.256], [10.183, 8.168, 12.514], [2.601, 3.229, 5.776], [5.407, 2.118, 11.664], [0.546, 2.524, 10.12], [2.325, 1.642, 5.877], [1.289, 3.797, 13.416], [7.65, 1.052, 5.886], [4.007, 5.211, 13.076], [9.894, 7.629, 8.391], [7.284, 9.546, 11.923], [5.708, 5.776, 6.844], [1.197, 8.036, 6.116], [9.002, 6.07, 14.732], [0.794, 8.129, 7.713], [0.125, 5.529, 6.561], [5.921, 8.098, 10.051], [8.999, 10.402, 8.141], [2.305, 1.253, 7.48], [2.68, 9.842, 17.102], [0.942, 1.291, 5.134], [7.701, 0.554, 7.438], [5.988, 5.991, 8.432], [3.509, 1.893, 8.386], [8.498, 2.534, 10.947], [8.042, 7.119, 11.169], [2.019, 2.306, 13.805], [0.524, 9.231, 5.263], [6.767, 8.085, 11.452], [6.619, 10.187, 13.288], [7.877, 3.664, 14.058], [8.339, 3.732, 8.209], [7.812, 5.008, 14.988], [3.242, 3.494, 8.396], [4.696, 9.592, 6.952], [5.389, 7.23, 6.182], [7.774, 2.646, 5.833], [4.857, 0.524, 6.251], [4.173, 8.086, 6.86], [9.971, 5.594, 12.039], [3.883, 7.493, 8.354], [3.593, 0.827, 5.268], [0.875, 5.269, 12.78], [5.886, 7.452, 12.63], [9.635, 7.107, 11.45], [1.544, 5.079, 7.221], [6.196, 0.616, 5.353], [1.897, 5.618, 11.558], [2.837, 1.798, 12.493], [10.225, 7.354, 9.949], [0.556, 6.672, 5.495], [9.126, 0.625, 9.534], [9.912, 6.031, 18.447], [10.387, 0.167, 5.62], [2.803, 8.039, 5.999], [2.924, 4.26, 6.991], [9.872, 1.641, 10.634], [10.269, 0.291, 7.231], [4.722, 2.964, 20.007], [8.221, 1.083, 20.435], [5.804, 4.679, 21.417], [10.187, 0.617, 11.829], [1.529, 6.425, 22.394], [7.364, 6.415, 18.828], [3.012, 7.842, 18.587], [1.394, 6.531, 18.595], [2.334, 4.899, 15.422], [3.647, 1.045, 16.446], [2.986, 2.844, 15.054], [8.17, 8.205, 20.481], [9.214, 1.177, 22.172], [7.312, 2.83, 18.812], [3.0, 1.689, 18.296], [5.802, 1.179, 21.424], [8.0, 2.926, 22.518], [2.859, 8.177, 22.355], [6.692, 6.431, 20.799], [0.089, 9.328, 14.88], [9.856, 3.161, 18.536], [1.529, 9.923, 22.397], [3.817, 8.174, 20.507], [6.693, 2.928, 20.799], [1.397, 2.949, 18.501], [7.998, 6.421, 22.514], [0.361, 0.857, 18.388], [1.163, 6.145, 14.132], [1.295, 6.905, 16.564], [0.338, 8.416, 18.846], [9.216, 4.677, 22.159], [8.765, 8.224, 16.632], [7.161, 2.842, 12.324], [2.855, 1.175, 22.345], [-0.222, 2.919, 21.455], [7.154, 1.176, 13.563], [6.692, 9.929, 20.802], [8.158, 4.64, 20.473], [4.74, 6.405, 20.014], [7.998, 9.923, 22.525], [-0.223, 6.424, 21.458], [-0.224, 9.923, 21.467], [5.802, 8.179, 21.426], [0.489, 4.672, 23.232], [3.762, 4.695, 20.526], [3.791, 1.209, 20.479], [6.977, 9.776, 16.597], [8.385, 4.602, 18.388], [10.259, 7.457, 15.348], [6.395, 5.748, 14.699], [9.214, 8.177, 22.167], [8.857, 7.865, 18.573], [2.857, 4.679, 22.344], [2.235, 6.568, 20.57], [3.915, 8.286, 14.672], [2.291, 9.99, 20.374], [3.293, 0.294, 14.694], [8.442, 0.889, 16.548], [0.619, 9.934, 13.051], [4.79, 9.95, 19.904], [0.489, 1.177, 23.241], [8.817, 1.347, 18.454], [5.532, 0.681, 16.588], [2.376, 4.738, 18.925], [1.314, 3.922, 16.755], [1.528, 2.924, 22.392], [0.488, 8.171, 23.239], [7.668, 9.838, 18.623], [3.744, 7.891, 16.646], [3.703, 5.902, 16.315], [7.904, 4.455, 16.503], [2.206, 2.786, 20.51], [5.618, 8.319, 16.902], [1.668, 3.823, 9.851], [7.718, 2.084, 15.194], [7.666, 4.821, 9.651], [6.99, 9.322, 14.617], [4.262, 6.128, 10.529], [5.811, 5.668, 12.977], [5.03, 10.062, 12.974], [-0.245, 0.531, 15.671], [1.507, 9.877, 18.599], [2.455, 9.357, 12.687], [6.602, 4.646, 11.71], [7.861, 2.169, 9.014], [5.937, 7.688, 14.671]]}, "run_times": ["melt and quench of 2 cells with the learned potential PET-MAD, 64 runs (158 atoms): 2,067 to 6,569 s each on 4 vCPUs (AMD EPYC, Intel Xeon).", "r²SCAN relaxation, 126 runs (158 atoms): 96 to 869 s each on 16 vCPUs (AMD EPYC, Intel Xeon).", "HSE06 single point, 4 runs (158 atoms): 362 to 880 s each on 16 vCPUs (AMD EPYC, Intel Xeon)."]}